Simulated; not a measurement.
{"reaction": "Ag(allyl) → Ag + allyl", "what": "Loss of allyl from (allyl)silver as a radical, in the gas", "ligands": {"allyl": "allyl"}, "about": "Each species is calculated as one uncharged molecule in vacuum, in its lowest form found, whatever its form in a real solid, liquid or vapour. Molecules are chosen to fill series, and some have never been made.", "series": ["Loss of allyl from M(allyl) as a radical, in the gas", "Loss of X from AgX as a radical, in the gas"], "method": {"program": "The DFT code, in Gaussian basis sets, with all electrons and scalar relativity (X2C).", "structures": "Shapes, conformers and spins were searched with the learned potential OrbMol-v2. The lowest few of each spin were then relaxed in PBE0-D3(BJ), which also gave the harmonic vibrations. That used x2c-TZVPPall on C and H, and the energies' basis on other atoms.", "energies": "Single points on those structures, each with a search for lower electronic states, in x2c-TZVPPall (quadruple zeta from K on) with added diffuse functions, and with no counterpoise correction. Open shells are unrestricted, and so is a singlet where that lowers it. Each species has the spin that is lowest in ωB97M-V, which is the main method. ωB97M(2) is a double hybrid. Its second-order term can fail badly for a partly filled d shell, above all in the first row.", "CCSD(T)": "On restricted Hartree–Fock orbitals, in x2c-TZVPPall, plus MP2's change on going to x2c-QZVPPall with added diffuse functions. Hf to Hg instead have cc-pwCVTZ-PP and cc-pwCVQZ-PP, with core potentials. The valence is correlated, with any shells just under it, and the rest is frozen. It isn't extrapolated to a complete basis. Where CCSD(T)'s reference wasn't Hartree–Fock's lowest determinant, both runs of MP2 kept that reference, by maximum overlap. ", "thermal_terms": "An ideal gas at 1 bar, of rigid rotors with PBE0-D3(BJ)'s unscaled harmonic vibrations. The entropy of modes under about 100 cm⁻¹ is damped by Grimme's formula. Only one conformer counts, so entropies and free energies of floppy molecules are rough. All the methods share these terms, and the spin–orbit shift.", "charges_and_bond_orders": "Intrinsic charges and spin populations come from the DFT code's own form of intrinsic atomic orbitals, and bond orders are Wiberg–Mayer indices in similar orbitals.", "spin_orbit_coupling": "Its shift is that of self-consistent two-component PBE0, in a triple-zeta basis with spin–orbit core potentials on heavy atoms. A light degenerate radical has its first-order lowering instead, and a free F, Cl or Br atom has its hydride's shift plus that lowering (an atom's from the DFT code's built-in PBE atom)."}, "check_against_measurements": "This reaction counts as unchecked, as the check had too few cases like it. On 30 measured transition metals' bond enthalpies (nearly all to F, Cl or methyl, and none of them to Zr or Hf), ωB97M-V is off by a mean of 18 kJ/mol (4.8%), and passes the marks that were set beforehand.", "check_of_the_search": "Of 139 random reactions that were searched again, with 2.5 times the effort and other random starts, 0 of 263 species and 2 of 32 saddles came out over 4 kJ/mol lower. The largest fall in a barrier was 41 kJ/mol (13%). The reaction enthalpies moved by a mean of 0.1 kJ/mol (0.04%). That leaves out 1 whose repeat hadn't ended.", "doubts": ["Some of these results are doubtful; see the notes after them."], "products_less_reactants": {"enthalpy_at_298_K_kJ_per_mol": {"ωB97M-V": 124.0, "PBE0-D3(BJ)": 114.2, "r²SCAN-D4": 115.7, "ωB97M(2)": 125.3, "CCSD(T)": 129.9}, "agreement": "The 5 values agree on its sign. They span 16 kJ/mol, or 13% of ωB97M-V's.", "its_parts_kJ_per_mol": {"ωB97M-V electronic energy": 128.5, "spin–orbit shift": 0.5, "PBE0-D3(BJ) zero-point energy": -7.5, "heating to 298 K": 2.6}, "PBE0-D3(BJ)_entropy_at_298_K_J_per_mol_K": 109, "ωB97M-V_Gibbs_energy_at_1_bar_kJ_per_mol": {"298 K": 92, "500 K": 69, "700 K": 46}, "D3(BJ)_dispersion's_part_of_PBE0's_value_kJ_per_mol": 6.7}, "the_broken_bond_in_PBE0-D3(BJ)": {"ligand": "allyl", "binds": "by 1 of its 3 possible donor atoms", "distances_Å": {"Ag–C": [2.126, 2.971, 3.891]}, "sum_of_those_bonds'_orders": 0.96, "relaxed_force_constant_N_per_m": 138, "ligand's_intrinsic_charge_e": -0.3, "ligand's_Bader_charge_e": -0.21, "electronic_energy_to_part_the_unrelaxed_fragments_kJ_per_mol": 162, "their_relaxation_afterwards_kJ_per_mol": {"the rest": 0, "the ligand": -44}}, "ceilings_on_the_rate": {"method": "A rough ceiling, as no path was searched: the equilibrium constant, times the rate at which the two products would rejoin if every collision of hard spheres 5 Å across did so, and at most kT/h. A barrier to rejoining, a change of spin or the need to line up makes the real rate lower, perhaps by powers of ten. It's the forward rate alone, in the high-pressure limit, so a small molecule at a reactor's pressure can be far slower, and a surface far faster. The rates aren't checked against measurements, and an error of 10 kJ/mol changes one 8-fold at 300 °C. The methods share their entropies, whose error can be tenfold too, and isn't in the spread.", "200 °C": {"log10_of_the_rate_per_s": {"ωB97M-V": 1.9, "PBE0-D3(BJ)": 3.0, "r²SCAN-D4": 2.8, "ωB97M(2)": 1.7, "CCSD(T)": 1.2}, "spread_across_methods_in_powers_of_ten": 1.7, "in_ωB97M-V": {"set_by": "the products' parting", "ΔH_kJ_per_mol": 124, "log10_of_the_prefactor_of_exp(−ΔH/RT)_per_s": 15.6}}, "300 °C": {"log10_of_the_rate_per_s": {"ωB97M-V": 4.3, "PBE0-D3(BJ)": 5.2, "r²SCAN-D4": 5.0, "ωB97M(2)": 4.1, "CCSD(T)": 3.7}, "spread_across_methods_in_powers_of_ten": 1.4, "in_ωB97M-V": {"set_by": "the products' parting", "ΔH_kJ_per_mol": 124, "log10_of_the_prefactor_of_exp(−ΔH/RT)_per_s": 15.6}}, "400 °C": {"log10_of_the_rate_per_s": {"ωB97M-V": 5.9, "PBE0-D3(BJ)": 6.7, "r²SCAN-D4": 6.6, "ωB97M(2)": 5.8, "CCSD(T)": 5.5}, "spread_across_methods_in_powers_of_ten": 1.2, "in_ωB97M-V": {"set_by": "the products' parting", "ΔH_kJ_per_mol": 124, "log10_of_the_prefactor_of_exp(−ΔH/RT)_per_s": 15.6}}}, "species": [{"species": "Ag(allyl)", "name": "(allyl)silver", "formula": "C3H5Ag", "spin": "singlet", "spins_tried": ["singlet", "triplet"], "starts_relaxed": {"by the learned potential": 38, "by DFT, until clearly higher": 3}, "in_PBE0-D3(BJ)": {"bonds_to_the_centre": [{"ligand": "allyl", "count": 1, "binds": "by 1 of its 3 possible donor atoms", "distances_Å": {"Ag–C": [2.126, 2.971, 3.891]}, "sum_of_those_bonds'_orders": 0.96, "relaxed_force_constant_N_per_m": 138, "ligand's_intrinsic_charge_e": -0.3}], "centre's_charge_e": {"intrinsic": 0.3, "Bader": 0.21}, "dipole_moment_D": 2.36, "highest_filled_level_eV": -5.59, "orbital_gap_eV": 3.5, "zero_point_energy_kJ_per_mol": 181.3, "entropy_at_298_K_J_per_mol_K": 322, "strongest_harmonic_infrared_bands_[cm⁻¹,km/mol]": [[675, 32], [713, 24], [894, 53], [999, 53], [1676, 22]], "atoms_Å": "Ag 0.000 0.000 0.000; C -0.128 0.866 -1.938; C 1.029 0.485 -2.745; C 1.040 -0.421 -3.726; H -1.078 0.518 -2.340; H -0.169 1.930 -1.709; H 1.959 1.005 -2.520; H 0.147 -0.975 -3.994; H 1.942 -0.636 -4.285"}}, {"species": "Ag", "name": "silver atom", "formula": "Ag", "spin": "doublet", "⟨S²⟩_in_ωB97M-V": 0.75, "in_PBE0-D3(BJ)": {"centre's_intrinsic_spin_population": 1.0, "dipole_moment_D": 0.0, "highest_filled_level_eV": -5.29, "orbital_gap_eV": 2.48, "zero_point_energy_kJ_per_mol": 0.0, "entropy_at_298_K_J_per_mol_K": 173, "atoms_Å": "Ag 0.000 0.000 0.000"}}, {"species": "allyl", "name": "allyl radical", "formula": "C3H5", "smiles": "[CH2]C=C", "spin": "doublet", "⟨S²⟩_in_ωB97M-V": 0.783}], "notes_on_the_results": {"doubts": ["The DFT code warned of allyl in CCSD(T) (reference not lowest), so that method's value is less sure."]}, "run_times": ["search over shapes, conformers and spins, with the learned potential OrbMol-v2, 2 runs (8 to 9 atoms): 24 to 32 s each on 4 vCPUs (AMD EPYC, Intel Xeon).", "PBE0-D3(BJ) relaxations and vibrations, in the DFT code, 3 runs (1 to 9 atoms): 11 to 200 s each on 4 vCPUs (AMD EPYC).", "single points in four functionals, with PBE0's charges and bond orders, in the DFT code, 3 runs (1 to 9 atoms): 14 to 221 s each on 4 vCPUs (AMD EPYC).", "PBE0 single points without and with spin–orbit coupling, in the DFT code, 3 runs (1 to 9 atoms): 4 to 14 s each on 4 vCPUs (AMD EPYC).", "CCSD(T) in a triple-zeta basis, and MP2 in a quadruple-zeta one, in the DFT code, 3 runs (8 to 9 atoms): 27 to 54 s each on 8 vCPUs (AMD EPYC).", "CCSD(T) in a triple-zeta basis, and MP2 in a quadruple-zeta one, in the DFT code (1 atoms): 6 s on 4 vCPUs (AMD EPYC).", "PBE0-D3(BJ) single points of the two unrelaxed fragments, in the DFT code (1 atoms): 6 s on 4 vCPUs (AMD EPYC)."]}